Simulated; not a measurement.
{"formula": "SmEr3S6", "space_group": "P2_1/m", "property": "dielectric response", "method": {"name": "r²SCAN perturbation theory, at 0 K", "program": "our DFT code", "known_error": "In our tests against measurements, in r²SCAN, electronic permittivities of main-group and closed-shell compounds were typically 4% too high (65 crystals), and static ones under 20 were 4% off (85, mostly measured at room temperature), but no tested crystal had 4f in the core without being an oxide."}, "notes": ["In our tests on crystals that have gaps under 1.5 eV and no Pb or Bi, the electronic permittivity was up to 40% off.", "The indices and the reflectance, at normal incidence, hold well below the gap and above the vibrations, and the polarisability is by Clausius and Mossotti's relation. A single permittivity is a mean over directions, and the single index and the reflectance follow from the mean electronic permittivity. The principal indices are listed lowest first, and the birefringence is their spread.", "Tensors have x along a and y in the plane of a and b, and a Born tensor is that of the atom at its site's listed position, with a row for each direction of the field. An element's sites are numbered in the structure's order.", "The listed frequencies are harmonic, at Γ and transverse, with each degenerate set given once. Stability away from Γ wasn't calculated.", "The remaining notes are on the crystal's structure and ground state.", "Sm and Er are calculated as trivalent, with their 4f electrons held in the core, so those moments and levels are left out. Their PAW files are pslibrary's, regenerated with an added f projector that was set by agreement with VASP.", "Sm's empty 4f level may really lie below the conduction band, and narrow the gap.", "The gap in r²SCAN is typically 20 to 30% too narrow, by our tests."], "caution": "Some of these results are doubtful; see the notes after them.", "structure": {"cell": {"a": 10.965, "b": 3.933, "c": 11.23, "beta": 108.84}, "sites": [["Sm", "2e", 0.0475, 0.25, 0.1938], ["Er", "2e", 0.1613, 0.25, 0.5858], ["Er", "2e", 0.4384, 0.25, 0.3324], ["Er", "2e", 0.681, 0.25, 0.0023], ["S", "2e", 0.1159, 0.25, 0.9633], ["S", "2e", 0.3955, 0.25, 0.56], ["S", "2e", 0.4775, 0.25, 0.1122], ["S", "2e", 0.738, 0.25, 0.7733], ["S", "2e", 0.8046, 0.25, 0.2511], ["S", "2e", 0.9183, 0.25, 0.5949]], "relaxed_in": "r²SCAN", "starting_structure": "a calculated one from the Materials Project"}, "values": {"static_permittivity": 15.6, "electronic_permittivity": 6.36, "ionic_permittivity": 9.24, "refractive_index": 2.52, "principal_refractive_indices": [2.495, 2.533, 2.539], "birefringence": 0.043, "reflectance_below_the_gap": 0.187, "electronic_polarisability_Å3_per_formula_unit": 35.1, "static_permittivity_tensor": [[14.4, 0, 0.1], [0, 17.0, 0], [0.1, 0, 15.4]], "electronic_permittivity_tensor": [[6.25, 0, -0.06], [0, 6.41, 0], [-0.06, 0, 6.43]], "born_charges_e": [{"site": "Sm", "mean": 3.86, "tensor": [[3.7, 0, -0.18], [0, 4.04, 0], [-0.34, 0, 3.83]]}, {"site": "Er1", "mean": 3.91, "tensor": [[3.88, 0, -0.27], [0, 4.3, 0], [-0.08, 0, 3.54]]}, {"site": "Er2", "mean": 3.94, "tensor": [[3.09, 0, 0.35], [0, 4.17, 0], [0.12, 0, 4.56]]}, {"site": "Er3", "mean": 3.74, "tensor": [[3.9, 0, 0.11], [0, 3.59, 0], [0.41, 0, 3.72]]}, {"site": "S1", "mean": -2.51, "tensor": [[-2.29, 0, -0.32], [0, -2.96, 0], [-0.34, 0, -2.29]]}, {"site": "S2", "mean": -2.69, "tensor": [[-3.19, 0, -0.06], [0, -2.38, 0], [-0.04, 0, -2.48]]}, {"site": "S3", "mean": -2.47, "tensor": [[-2.57, 0, 0.41], [0, -2.28, 0], [0.25, 0, -2.56]]}, {"site": "S4", "mean": -2.61, "tensor": [[-2.74, 0, -0.44], [0, -3.01, 0], [-0.21, 0, -2.07]]}, {"site": "S5", "mean": -2.55, "tensor": [[-1.85, 0, 0.2], [0, -2.53, 0], [0.24, 0, -3.26]]}, {"site": "S6", "mean": -2.62, "tensor": [[-1.93, 0, 0.2], [0, -2.92, 0], [-0.01, 0, -2.99]]}], "infrared_active_frequencies_cm-1": [41, 59, 64, 70, 73, 97, 118, 125, 133, 179, 183, 184, 187, 203, 205, 210, 222, 227, 230, 236, 250, 255, 284, 289, 302, 311, 340], "permittivity_that_each_adds": [0.01, 0.0, 0.04, 0.01, 0.0, 0.04, 0.17, 0.0, 0.11, 1.2, 1.61, 1.59, 1.73, 0.43, 0.04, 0.88, 0.06, 0.64, 0.02, 0.3, 0.09, 0.08, 0.0, 0.01, 0.01, 0.08, 0.08], "other_optical_frequencies_cm-1": [61, 62, 67, 71, 71, 77, 81, 100, 114, 123, 127, 152, 175, 201, 201, 216, 218, 220, 226, 229, 237, 247, 251, 253, 259, 268, 299, 308, 339, 351], "highest_polar_longitudinal_frequency_cm-1": 357}, "ground_state": {"method": "r²SCAN", "program": "our DFT code", "energy_above_hull_meV_per_atom": 0, "magnetic_order_without_4f_moments": "none"}, "notes_on_the_results": {"notes": ["The least direct gap is only 1.36 eV in r²SCAN, whose gaps are usually too narrow, so the electronic permittivity and the figures that grow with it may be too large. In our tests r²SCAN's ε∞ was 7% above measurement in GaAs, but 29% in Cu₂O, whose band edge has d states.", "Of the 9.24 that the ions add to the mean permittivity, 1.73 comes from the vibration at 187 cm⁻¹ (kinetic energy 85% S and 10% Er), 1.61 from that at 183 cm⁻¹ (83% S) and 1.59 from that at 184 cm⁻¹ (83% S and 14% Er). The lowest vibration that adds 0.1 or more is at 118 cm⁻¹ (73% Er and 17% Sm), and adds 0.17. The polar vibrations' mean frequency, weighted by what each adds and taken over inverse squares, is 189 cm⁻¹. That leaves out those under 118 cm⁻¹, which together add only 0.09.", "The lowest optical vibration's kinetic energy is 79% Er and 19% S, and the highest one's 95% S.", "The structure's symmetry forbids piezoelectricity."]}, "run_times": {"this_property": ["Our DFT code, r²SCAN DFPT Γ-point phonons, permittivity and Born charges with their ground state (20 atoms, 48 k-points, 336-point k-mesh for the field's response in a reduced basis): 22 min on 16 vCPUs (AMD EPYC)."]}}